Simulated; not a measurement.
{"material": "amorphous SiO₂/largely crystalline HfO₂ with an oxide layer of 50% Ce and 50% Sn", "family": "dipole layers between amorphous silica and largely crystalline hafnia", "design": {"dopant": "Sn", "codopant": "Ce", "share": 50}, "added_cations_1e14_per_cm2": {"Ce": 3.63, "Sn": 3.63}, "method": "Learned potentials made this structure. NEP89 quenched the two films, and PET-MAD relaxed them, and then, with every mass set to 25 u, melted the middle of the stack at 5000 K, held it at 3200 K for 4.5 ps, cooled it to 1400 K in 9 ps and then to 100 K, and relaxed it. r²SCAN at 500 eV (PAW, Γ point, dipole correction) then relaxed it for up to 12 steps, towards 0.12 eV/Å. Atoms tagged 0 stayed where the potentials put them, and those tagged 2 moved as one body. The undoped stacks' and crystalline oxides' values were calculated beforehand in the DFT code, with the same PAW files. A threshold shift is the vacuum step of a blank, which is the same stack with a layer of HfO₂, less this stack's.", "check_against_measurements": "This method missed its check: for six elements, differences between mean shifts were 0.32 V off, where 0.25 was allowed and predicting no change gives 0.44. That supports a large change's direction, and not its size. The other quantities are unchecked. No measured shift was compared for Ce. No measured shift was compared for Sn.", "limits": "There is no silicon channel, gate metal or fixed charge, and the layer was put at the interface by hand. The potentials have no explicit long-range electrostatics. PET-MAD's energies favour large dipoles more than r²SCAN's do, so it probably exaggerates differences between layers. The slab's free faces can set its gap. The melt's height is fixed by an assumed volume for each oxide, which the added thickness mostly repeats.", "note": "This is one small glass. Its step scatters from glass to glass by 0.6 to 1.2 V, depending on the layer, so only the mean of many is a prediction. A state's shares are as the DFT code divides it among the atoms, and another division would give other shares.", "zero_of_the_shifts": "The blank only adds HfO₂ to HfO₂, which should shift nothing, yet its vacuum step lies 0.26 ± 0.05 V from that of the stack with no layer, for an unknown cause. So the zero of these shifts is unsure by about that much, and those from the blank were mostly more negative than the measured ones.", "threshold_shift_of_all_cells_V": {"mean": -0.331, "standard_error": 0.055, "cells": 119, "mean_from_the_stack_with_no_layer": -0.073}, "r2SCAN": {"vacuum_step_hafnia_less_silica_eV": -0.994, "slab_gap_eV": 1.6, "highest_filled_state_shares": {"O": 0.95, "Si": 0.0, "Hf": 0.05, "Ce": 0.0, "Sn": 0.0}, "lowest_empty_state_shares": {"O": 0.03, "Si": 0.0, "Hf": 0.0, "Ce": 0.97, "Sn": 0.0}, "threshold_shift_V": -0.595, "largest_force_left_eV_per_angstrom": 0.076, "dopants": {"Ce": {"effective_coordination_number": 4.23, "oxygen_bond_angstrom": 2.19, "share_of_its_oxygens_on_Si": 0.59, "share_of_its_oxygens_on_Hf": 0.24}, "Sn": {"effective_coordination_number": 4.84, "oxygen_bond_angstrom": 2.024, "share_of_its_oxygens_on_Si": 0.5, "share_of_its_oxygens_on_Hf": 0.38}}, "Si_O_Si_bridges": 40, "oxygens_on_one_Si": 16, "O_O_bonds": 0}, "structure_from_the_learned_potentials": {"cell_angstrom": [10.5, 10.5, 29.0], "elements": "O Si O O Si O O O O O O O Si Si O O Si Si O O Si O O O O O O Si Si O Si Si O Si Si Si O Si O O O Si Si O O O O O Si Si O O Si Si O O O O O O Si O O O O Si O O O O Si O O O O Hf O O Hf O O O O O O O Hf O O O O O O Hf O O O O Hf O O O Hf Hf O O Hf Hf O O O O O O O O Hf O Hf O Hf Hf O Hf O Hf O Hf O Hf Hf O Hf O O Hf O Hf Hf O O Hf O Hf Ce Ce O O O O O Sn O Ce Sn O O O O O Sn O O O O Sn Ce O", "tags": "111010100010011100000100100111111011000101011111000100100001010010110010122222112211112221212122112212111122211111121222122221212111212122211211111111111111111111111111", "positions_angstrom": [[0.71, 4.25, 12.25], [0.654, 7.926, 10.666], [0.613, 1.949, 13.942], [10.174, 3.996, 5.074], [4.028, 0.94, 10.294], [6.128, 1.006, 5.552], [5.517, 1.422, 9.92], [4.032, 7.667, 8.176], [0.287, 7.834, 7.39], [8.171, 8.088, 7.74], [3.793, 1.151, 11.876], [9.475, 1.37, 5.466], [5.433, 10.312, 6.447], [3.418, 3.708, 9.368], [9.981, 8.588, 9.7], [7.007, 0.193, 12.073], [9.619, 8.668, 8.14], [2.504, 10.096, 6.708], [2.319, 4.42, 5.453], [2.261, 8.677, 5.906], [0.765, 8.012, 5.846], [6.832, 7.022, 9.8], [1.303, 0.606, 6.335], [10.314, 9.224, 5.235], [5.641, 7.743, 12.256], [5.412, 8.695, 6.129], [7.575, 3.194, 5.376], [0.142, 9.133, 15.81], [5.294, 7.652, 13.883], [3.15, 2.066, 9.441], [6.786, 6.897, 11.434], [7.683, 1.451, 11.289], [10.218, 4.112, 9.673], [4.936, 7.294, 6.872], [5.68, 3.957, 11.666], [0.766, 4.785, 10.745], [6.409, 2.52, 7.679], [6.594, 1.3, 8.74], [6.242, 6.45, 7.319], [2.236, 4.517, 10.103], [8.523, 5.543, 8.298], [9.531, 1.868, 13.49], [10.264, 0.127, 6.119], [7.932, 1.286, 9.661], [4.961, 4.142, 16.285], [4.628, 9.15, 14.266], [4.758, 4.002, 10.307], [6.488, 5.338, 11.784], [9.132, 2.937, 5.783], [0.816, 5.0, 5.707], [6.099, 10.469, 7.929], [2.18, 7.996, 10.102], [6.217, 2.586, 6.053], [9.75, 4.507, 8.172], [0.377, 6.352, 10.758], [9.269, 3.171, 7.387], [0.504, 5.069, 7.305], [4.152, 6.164, 5.995], [0.719, 6.55, 5.142], [4.1, 9.802, 10.108], [3.755, 4.588, 6.226], [8.202, 7.441, 11.988], [2.544, 9.824, 8.3], [3.454, 4.271, 7.789], [0.402, 8.755, 12.016], [7.463, 6.754, 8.311], [4.838, 3.628, 13.059], [6.83, 2.783, 11.691], [3.888, 0.28, 6.306], [4.923, 3.544, 5.727], [3.282, 8.727, 9.199], [9.679, 10.195, 7.582], [9.18, 0.729, 20.281], [2.766, 2.378, 21.906], [0.04, 2.37, 22.1], [4.17, 7.62, 22.396], [2.798, 0.622, 23.857], [8.05, 0.622, 23.857], [10.46, 4.094, 18.359], [9.117, 5.814, 18.16], [0.034, 5.867, 22.105], [8.044, 4.121, 23.871], [1.36, 3.97, 19.84], [6.629, 4.102, 19.791], [2.257, 3.867, 14.885], [4.17, 6.471, 14.048], [9.417, 4.117, 22.396], [2.794, 4.119, 23.866], [0.359, 0.615, 23.915], [1.656, 8.79, 15.408], [2.757, 5.864, 21.908], [6.472, 5.988, 18.017], [8.007, 5.865, 21.91], [7.761, 5.84, 19.721], [8.017, 2.381, 21.91], [0.04, 9.365, 22.097], [3.579, 10.002, 18.013], [4.011, 2.401, 18.322], [1.508, 2.37, 23.488], [8.047, 7.618, 23.861], [3.963, 7.787, 20.097], [5.605, 7.625, 23.926], [5.189, 7.518, 18.431], [10.427, 0.495, 18.628], [1.081, 9.275, 18.371], [9.19, 4.093, 20.125], [4.17, 4.121, 22.395], [6.759, 2.373, 23.493], [5.286, 9.369, 22.104], [9.185, 2.278, 18.185], [6.637, 0.693, 20.092], [8.667, 0.872, 14.406], [9.172, 7.508, 20.259], [1.397, 0.642, 20.054], [6.166, 9.409, 18.306], [0.355, 7.618, 23.92], [5.15, 4.154, 18.294], [5.61, 0.621, 23.918], [9.422, 7.616, 22.393], [5.603, 4.121, 23.924], [7.638, 9.365, 19.83], [4.176, 0.623, 22.392], [2.795, 7.618, 23.863], [6.754, 5.87, 23.496], [5.291, 2.374, 22.103], [7.826, 2.38, 19.753], [5.283, 5.873, 22.109], [2.537, 9.378, 19.781], [2.764, 9.368, 21.907], [2.502, 5.775, 19.783], [10.458, 7.561, 18.691], [10.024, 7.915, 16.715], [1.506, 9.365, 23.488], [1.47, 7.56, 20.105], [8.016, 9.368, 21.908], [2.598, 2.339, 19.765], [0.352, 4.117, 23.922], [9.427, 0.617, 22.39], [6.757, 9.37, 23.49], [3.952, 0.601, 20.27], [9.875, 5.907, 14.721], [1.503, 5.865, 23.492], [9.052, 9.445, 18.478], [5.208, 0.703, 18.637], [8.933, 9.284, 12.679], [8.313, 6.482, 15.892], [1.09, 5.839, 18.248], [3.106, 0.85, 15.406], [6.032, 1.545, 15.117], [3.887, 4.08, 20.254], [6.678, 7.562, 19.998], [3.404, 9.39, 16.022], [4.39, 7.842, 16.653], [7.936, 2.426, 16.017], [4.09, 4.623, 14.656], [1.318, 2.15, 17.968], [9.233, 1.458, 11.917], [9.592, 8.923, 14.579], [8.979, 3.345, 13.875], [6.678, 7.341, 14.685], [1.43, 1.894, 15.881], [3.92, 5.779, 18.389], [0.129, 0.224, 16.398], [0.029, 3.444, 16.183], [7.768, 4.379, 16.127], [0.31, 4.264, 14.202], [5.074, 0.912, 13.534], [6.55, 2.212, 18.0]]}, "structure_after_r2SCAN": {"cell_angstrom": [10.5, 10.5, 29.0], "elements": "O Si O O Si O O O O O O O Si Si O O Si Si O O Si O O O O O O Si Si O Si Si O Si Si Si O Si O O O Si Si O O O O O Si Si O O Si Si O O O O O O Si O O O O Si O O O O Si O O O O Hf O O Hf O O O O O O O Hf O O O O O O Hf O O O O Hf O O O Hf Hf O O Hf Hf O O O O O O O O Hf O Hf O Hf Hf O Hf O Hf O Hf O Hf Hf O Hf O O Hf O Hf Hf O O Hf O Hf Ce Ce O O O O O Sn O Ce Sn O O O O O Sn O O O O Sn Ce O", "tags": "111010100010011100000100100111111011000101011111000100100001010010110010122222112211112221212122112212111122211111121222122221212111212122211211111111111111111111111111", "positions_angstrom": [[0.924, 4.143, 12.116], [0.684, 7.929, 10.665], [0.93, 1.807, 13.655], [10.174, 3.996, 5.074], [4.057, 0.938, 10.281], [6.128, 1.006, 5.552], [5.569, 1.417, 9.966], [4.032, 7.667, 8.176], [0.287, 7.834, 7.39], [8.171, 8.088, 7.74], [3.793, 1.117, 11.862], [9.475, 1.37, 5.466], [5.433, 10.312, 6.447], [3.497, 3.718, 9.341], [9.999, 8.572, 9.698], [7.148, 0.283, 12.0], [9.619, 8.668, 8.14], [2.504, 10.096, 6.708], [2.319, 4.42, 5.453], [2.261, 8.677, 5.906], [0.765, 8.012, 5.846], [6.837, 7.041, 9.77], [1.303, 0.606, 6.335], [10.314, 9.224, 5.235], [5.818, 7.799, 12.161], [5.412, 8.695, 6.129], [7.575, 3.194, 5.376], [0.424, 9.0, 15.494], [5.493, 7.612, 13.774], [3.216, 2.082, 9.427], [6.912, 6.881, 11.376], [7.872, 1.474, 11.154], [10.272, 4.125, 9.653], [4.936, 7.294, 6.872], [5.869, 3.931, 11.519], [0.868, 4.798, 10.667], [6.409, 2.52, 7.679], [6.594, 1.3, 8.74], [6.242, 6.45, 7.319], [2.34, 4.584, 10.035], [8.523, 5.543, 8.298], [9.86, 1.776, 13.219], [10.264, 0.127, 6.119], [7.996, 1.222, 9.538], [5.399, 3.975, 15.965], [4.848, 9.104, 14.13], [4.881, 4.011, 10.214], [6.584, 5.348, 11.754], [9.132, 2.937, 5.783], [0.816, 5.0, 5.707], [6.099, 10.469, 7.929], [2.208, 8.017, 10.112], [6.217, 2.586, 6.053], [9.75, 4.507, 8.172], [0.442, 6.35, 10.779], [9.269, 3.171, 7.387], [0.504, 5.069, 7.305], [4.152, 6.164, 5.995], [0.719, 6.55, 5.142], [4.149, 9.809, 10.068], [3.755, 4.588, 6.226], [8.352, 7.379, 11.888], [2.544, 9.824, 8.3], [3.454, 4.271, 7.789], [0.428, 8.79, 12.001], [7.463, 6.754, 8.311], [5.079, 3.498, 12.904], [7.126, 2.884, 11.44], [3.888, 0.28, 6.306], [4.923, 3.544, 5.727], [3.299, 8.735, 9.191], [9.679, 10.195, 7.582], [9.582, 0.559, 19.913], [3.202, 2.225, 21.537], [0.477, 2.216, 21.732], [4.607, 7.466, 22.027], [3.235, 0.468, 23.488], [8.486, 0.468, 23.488], [10.853, 3.951, 18.056], [9.53, 5.682, 17.831], [0.47, 5.713, 21.736], [8.48, 3.967, 23.503], [1.785, 3.808, 19.507], [7.06, 3.972, 19.447], [2.544, 3.778, 14.672], [4.399, 6.395, 13.86], [9.854, 3.963, 22.027], [3.231, 3.965, 23.498], [0.796, 0.461, 23.547], [1.899, 8.766, 14.888], [3.194, 5.71, 21.54], [6.886, 5.88, 17.656], [8.444, 5.711, 21.542], [8.167, 5.723, 19.378], [8.453, 2.227, 21.542], [0.477, 9.211, 21.728], [3.937, 9.942, 17.662], [4.408, 2.254, 17.959], [1.944, 2.216, 23.119], [8.483, 7.464, 23.492], [4.386, 7.652, 19.726], [6.042, 7.471, 23.557], [5.569, 7.372, 18.064], [10.817, 0.34, 18.282], [1.506, 9.126, 18.011], [9.614, 3.939, 19.777], [4.607, 3.967, 22.027], [7.195, 2.219, 23.124], [5.723, 9.216, 21.735], [9.555, 2.124, 17.835], [7.047, 0.54, 19.704], [9.012, 0.756, 14.132], [9.578, 7.373, 19.904], [1.802, 0.492, 19.696], [6.556, 9.253, 17.916], [0.792, 7.464, 23.552], [5.554, 3.989, 18.006], [6.046, 0.467, 23.55], [9.858, 7.462, 22.024], [6.04, 3.967, 23.556], [8.045, 9.21, 19.465], [4.612, 0.469, 22.023], [3.231, 7.464, 23.494], [7.19, 5.716, 23.127], [5.728, 2.22, 21.734], [8.236, 2.23, 19.413], [5.72, 5.719, 21.741], [2.951, 9.236, 19.436], [3.201, 9.214, 21.539], [2.92, 5.61, 19.431], [10.902, 7.393, 18.366], [10.555, 7.695, 16.4], [1.943, 9.211, 23.119], [1.899, 7.406, 19.76], [8.453, 9.214, 21.54], [3.006, 2.174, 19.409], [0.789, 3.963, 23.553], [9.864, 0.463, 22.022], [7.193, 9.216, 23.121], [4.38, 0.448, 19.901], [10.188, 5.904, 14.389], [1.939, 5.711, 23.123], [9.451, 9.268, 18.098], [5.618, 0.56, 18.256], [8.946, 9.266, 12.627], [8.648, 6.448, 15.63], [1.513, 5.666, 17.91], [3.393, 0.754, 15.138], [6.366, 1.318, 14.936], [4.32, 3.917, 19.885], [7.07, 7.425, 19.65], [3.577, 9.265, 15.768], [4.522, 7.688, 16.406], [8.205, 2.359, 15.71], [4.361, 4.557, 14.476], [1.688, 2.02, 17.622], [9.452, 1.398, 11.67], [9.625, 8.776, 14.526], [9.284, 3.231, 13.641], [6.889, 7.324, 14.547], [1.727, 1.785, 15.559], [4.338, 5.613, 18.045], [0.462, 0.087, 16.089], [0.327, 3.336, 15.903], [8.166, 4.351, 15.778], [0.57, 4.216, 14.031], [5.189, 0.864, 13.413], [6.938, 2.114, 17.666]]}, "run_times": ["melt and quench of 2 cells with the learned potential PET-MAD, 64 runs (168 atoms): 2,200 to 5,643 s each on 4 vCPUs (AMD EPYC, Intel Xeon).", "r²SCAN relaxation, 127 runs (168 atoms): 482 to 7,716 s each on 16 vCPUs (AMD EPYC, Intel Xeon).", "HSE06 single point, 4 runs (168 atoms): 494 to 1,278 s each on 16 vCPUs (AMD EPYC, Intel Xeon)."]}